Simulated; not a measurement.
{"formula": "TiW", "space_group": "Fd-3m", "property": "dilute substitutional solute", "of": {"solute": "Cu"}, "method": {"name": "r²SCAN supercell, relaxed in a fixed cell and corrected for its strain", "program": "dft", "known_error": "In pure non-magnetic metals, plain r²SCAN missed 22 measured heats of solution by 0.13 eV on average and up to 0.5, 32 changes of volume by 0.6 Å³ and up to 3.8, with transition metals' the worst, and 18 bindings with a vacancy by 0.07 eV and up to 0.2, and all three heats at saturation were 0.3 to 0.7 eV too high; no compound was checked; no magnet was checked in this functional."}, "notes": ["One atom of Cu took the place of one of Ti or W in a ferromagnetic supercell of 64 atoms that repeats every 11.0 Å, and the atoms were relaxed in the fixed cell. Each of two unlike sites was calculated.", "No site between the atoms was calculated. Each relaxation kept its starting symmetry, so a lower form with less would have been missed. Zero-point motion and the entropy of vibrations are left out.", "The values leave out spin–orbit coupling.", "The remaining notes are on the crystal's structure and ground state.", "r²SCAN can give a metal moments that are too large, or that the real one lacks, and can choose the wrong order."], "values": {"replaces": "Ti", "heat_of_solution_from_its_element_eV": 0.38, "chemical_potential_of_the_replaced_atom_for_that_heat_from_its_element_eV": 0.0, "heat_of_solution_at_saturation_eV": 0.73, "change_of_volume_Å3_per_solute_atom": -5.1}, "structure": {"origin_choice": 2, "cell": {"a": 6.366}, "sites": [["Ti", "8a", 0.125, 0.125, 0.125], ["W", "8b", 0.375, 0.375, 0.375]], "relaxed_in": "r²SCAN", "starting_structure": "an ordered model of a disordered alloy, made by putting other elements into a structure from the Materials Project or the Crystallography Open Database and relaxing it with the learned potential PET-OMat"}, "ground_state": {"method": "r²SCAN", "program": "dft", "energy_above_hull_meV_per_atom": 36, "magnetic_order": "ferromagnetic"}, "notes_on_the_results": {"notes": ["Its heat of solution on Ti is 0.38 eV, counted from fcc Cu (space group Fm-3m). That is for the growth of the host that favours the solute most, with a chemical potential, counted from the element at 0 K, of 0.00 eV for Ti, in equilibrium with solid TiW₄ from our own calculations. It would be 0.64 eV on W, in the growth that favours each. At saturation the heat on Ti is 0.73 eV, with chemical potentials, counted from the elements at 0 K, of −0.35 eV for Cu and 0.00 eV for Ti, in equilibrium with solid TiW₄ from our own calculations and solid Ti₂Cu from the Materials Project. That heat depends on how stable solid TiW₄ really is, for which only a predicted structure was used. The higher that is, the less dissolves. The host lies 36 meV per atom above its competing phases, which set the chemical potentials. Its own atoms' are on average that much higher, and one element's may be several times that, which would shift the heats.", "Relaxing moves the nearest atoms: 4 Ti by 0.07 Å inwards on average; 10 W by under 0.01 Å on average. By the cell's stress and the host's bulk modulus, each atom of Cu would shrink the crystal by 5.1 Å³, or 32% of a mean atom's volume. The Cu has next to no moment. It changes the crystal's net moment by −0.91 μB."]}, "run_times": {"this_property": ["Choice of a supercell: 3 s on 16 vCPUs (AMD EPYC).", "r²SCAN single point, 3 runs (4 atoms, 3,456 k-points, spin-polarised): 11 to 12 s each on 4 vCPUs (AMD EPYC), summing to 35 s.", "r²SCAN single point, 6 runs (64 atoms, spin-polarised): from 64 s (3×3×3 k-mesh) to 5.6 min (6×6×6 k-mesh) on 16 vCPUs (AMD EPYC), summing to 16 min.", "r²SCAN relaxation in a fixed cell, 4 runs (64 atoms, 3×3×3 k-mesh, spin-polarised): from 85 s (4 steps) to 2.0 min (5 steps) on 16 vCPUs (AMD EPYC), summing to 7.3 min.", "Together these used 6.2 vCPU-hours.", "Its runs, timed or not, include those on the perfect crystal, but not any shared ones behind its elements' energies and its competing phases."]}}